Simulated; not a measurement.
{"formula": "Ca3Ni2Pt7", "space_group": "R-3m", "property": "Bader charges", "method": {"name": "r²SCAN, with Bader's analysis of the density", "program": "our DFT code", "known_error": "In our tests on over 100 crystals, our DFT code's and VASP's mean charges of an element differed by 0.01 e in the median, and by about 0.3 e at most, in perchlorates, where our DFT code's match a calculation with all the electrons."}, "notes": ["Sites are numbered by element in the order of the structure's list, and are given only where an element's atoms differ by 0.05 e or more.", "A Bader charge is not an oxidation state: in a salt it's usually smaller, and in an alloy it also counts how the atoms share the space.", "Our own script averages the atoms' charges, and gives any maximum of the density on a bond between two like atoms of a non-metal or metalloid to those atoms.", "Electrons between the atoms, as in an electride, count as an atom's unless the density has a maximum there.", "The values leave out spin–orbit coupling.", "The remaining notes are on the crystal's structure and ground state.", "r²SCAN can give a metal moments that are too large, or that the real one lacks, and can choose the wrong order."], "values": {"mean_charges_e": {"Ca": 1.44, "Ni": 0.19, "Pt": -0.67}, "charges_of_unlike_sites_e": {"Ca1": 1.48, "Ca2": 1.42}, "mean_basin_volumes_Å3": {"Ca": 12.9, "Ni": 12.3, "Pt": 21.0}}, "structure": {"cell": {"a": 5.357, "c": 25.411}, "sites": [["Ca", "3a", 0, 0, 0], ["Ca", "6c", 0, 0, 0.1405], ["Ni", "6c", 0, 0, 0.3325], ["Pt", "3b", 0, 0, 0.5], ["Pt", "18h", 0.1657, 0.8343, 0.2541]], "relaxed_in": "r²SCAN", "starting_structure": "a calculated one from the Open Quantum Materials Database"}, "ground_state": {"method": "r²SCAN", "program": "our DFT code", "energy_above_hull_meV_per_atom": 23, "magnetic_order": "antiferromagnetic"}, "run_times": {"this_property": ["Our DFT code, r²SCAN single point with Bader charges (24 atoms, 256 k-points, spin-polarised): 60 s on 16 vCPUs (AMD EPYC)."]}}